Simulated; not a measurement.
{"formula": "MgH4C4O6", "space_group": "I222", "property": "piezoelectric response", "method": {"name": "r²SCAN, from the Berry phases and stresses of strained cells, the Born charges and the vibrations at Γ, at 0 K", "program": "dft", "known_error": "In our tests of r²SCAN on three crystals like wurtzite, d₃₃ was 2 to 20% from the measured one, and a soft crystal's coefficients, or those whose electrons' and atoms' parts largely cancel, can be much further off."}, "notes": ["The H nuclei's zero-point motion is left out, and can change the response greatly where a hydrogen bond is short or a group of atoms turns easily.", "The coefficients are the independent ones of one domain, in Voigt's notation, with x along a and y in the plane of a and b. e is for a held strain, and d for a free crystal. Both change sign in the inverted crystal.", "The remaining notes are on the crystal's structure and ground state.", "Another structure of this formula may hold other molecules, as an isomer does, and then isn't a form of the same compound.", "The gap in r²SCAN is typically 20 to 30% too narrow, by our tests."], "caution": "The crystal's structure or ground state is in some doubt; see the notes after the results.", "structure": {"cell": {"a": 5.014, "b": 9.224, "c": 11.443}, "sites": [["Mg", "4i", 0, 0, 0.2143], ["H", "8k", 0.1712, 0.3632, 0.0775], ["H", "8k", 0.13, 0.3402, 0.6188], ["C", "8k", 0.0478, 0.2673, 0.0639], ["C", "8k", 0.195, 0.2774, 0.8571], ["O", "8k", 0.192, 0.1372, 0.0895], ["O", "8k", 0.1977, 0.1014, 0.3466], ["O", "8k", 0.2194, 0.3392, 0.3117]], "relaxed_in": "r²SCAN", "starting_structure": "a measured one from the Crystallography Open Database"}, "values": {"largest_longitudinal_e_C_per_m2": 0.03, "largest_longitudinal_d_pC_per_N": 0.4, "largest_shear_d_pC_per_N": 3.7, "size_of_hydrostatic_d_pC_per_N": 0.0, "largest_longitudinal_g_mV_m_per_N": 11.5, "largest_thickness_coupling_k2_percent": 0.0, "largest_shear_thickness_coupling_k2_percent": 0.7, "largest_clamped_film_e31f_C_per_m2": 0.12, "largest_harvesting_figure_GPa": 0.37, "e_C_per_m2": {"e14": -0.11, "e25": 0.11, "e36": 0.08}, "d_pC_per_N": {"d14": -3.7, "d25": 3.6, "d36": 2.4}, "elastic_constants_GPa": {"C11": 56.7, "C12": 33.0, "C13": 28.7, "C22": 115, "C23": 34.3, "C33": 103, "C44": 29.9, "C55": 30.0, "C66": 34.6}}, "ground_state": {"method": "r²SCAN", "program": "dft", "energy_above_hull_meV_per_atom": 146, "magnetic_order": "none"}, "notes_on_the_results": {"notes": ["The longitudinal e is largest in size along (x, y, z) = (0.58, 0.58, 0.58), at +0.03 C/m². Of that, −0.05 comes from the electrons with the atoms held, and +0.08 from the atoms' shifts, to which the vibration at 368 cm⁻¹ (47% Mg and 42% O, by kinetic energy) gives +0.09.", "A plate's most nearly longitudinal thickness vibration has a coupling k² of under 0.1%, however the plate is cut. A shear thickness vibration's k² is up to 0.7%, with the normal along (x, y, z) = (0.00, 0.68, 0.73). Its motion is along (x, y, z) = (1.00, 0.00, 0.00), with an e of 0.10 C/m² in size and a stiffness at zero field of 32.1 GPa. The static permittivity along that normal is 4.4.", "In a film that its substrate holds in the plane, the transverse coefficient e₃₁,f, which is the charge on its faces for a stretch in the plane, is up to 0.12 C/m² in size, with the film's normal along (x, y, z) = (0.89, 0.35, 0.27). With that normal, e₃₁,f is −0.12 C/m² for a stretch along (x, y, z) = (−0.44, 0.61, 0.65), against +0.09 for one across that. Of the −0.12, 0.00 comes from the electrons with the atoms held, and −0.12 from the atoms' shifts, to which the vibration at 482 cm⁻¹ (60% O and 32% C, by kinetic energy) gives −0.07. The harvesting figure e₃₁,f²/ε is up to 0.37 GPa, with the normal along (x, y, z) = (0.90, 0.33, 0.29), where the film's relative permittivity is 4.3.", "In size, the largest longitudinal d is 0.4 pC/N, along (x, y, z) = (0.58, 0.58, 0.58). The largest voltage coefficient g of a plate with electrodes on its faces, which is d over the free crystal's permittivity, both along its normal, is 11.5 mV m/N, along (x, y, z) = (0.57, 0.57, 0.59). The largest shear coefficient of any cut is 3.7 pC/N in size, with the field along a, and the shear in the plane normal to the field. The crystal isn't polar, so an equal pressure on all sides gives no polarisation.", "The remaining notes are on the crystal's structure and ground state.", "Its volume ends 7% smaller than in the measured structure from which it began, which is beyond the usual error.", "Another structure of this formula, a measured one (COD 4504376) in space group C2/c, lies 9 meV per atom below the crystal."]}, "run_times": {"this_property": ["r²SCAN DFPT Γ-point phonons, permittivity and Born charges with their ground state (30 atoms, 45 k-points, further k-points of its own for the field's response): 72 s on 16 vCPUs (Intel Xeon).", "r²SCAN single point with Berry-phase polarisation, 7 runs (30 atoms, 5×5×5 k-mesh): 8 to 17 s each on 16 vCPUs (Intel Xeon), summing to 85 s.", "Together these used 42 vCPU-minutes."]}}